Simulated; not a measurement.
{"formula": "U2Ni21B6", "space_group": "Fm-3m", "property": "magnetic ordering temperature, exchange couplings and magnons", "method": {"name": "r²SCAN linear response, with a classical Monte Carlo", "program": "The DFT code and UppASD 6.0.2"}, "notes": ["The spins are turned slightly, with all the electrons free to relax, and the energy is mapped on E = −Σ J e·e over pairs of unit vectors, so a positive J favours parallel spins.", "The response is on a k-mesh of 343 points, with 302 empty bands and a smearing of 0.1 eV.", "The Curie–Weiss temperature is much rougher than an ordering temperature, and can have the wrong sign where couplings compete.", "An element's sites are numbered as they come in the structure.", "The remaining notes are on the crystal's structure and ground state.", "A partly filled 5f shell has several states in r²SCAN, and a calculation can end in one that is up to 0.1 eV per atom above the lowest, with another gap and another ranking of the magnetic orders. In our tests, r²SCAN's volumes for metals with moments on uranium ran from 4% too small to 7% too large.", "DFT can miss strong correlation in the 5f bands of uranium, so the real states at the Fermi level may be quite different."], "caution": "Some of these results are doubtful; see the notes after them.", "values": {"curie_temperature_K": null}, "structure": {"cell": {"a": 10.548}, "sites": [["U", "8c", 0.25, 0.25, 0.25], ["Ni", "4a", 0, 0, 0], ["Ni", "32f", 0.3852, 0.3852, 0.3852], ["Ni", "48h", 0, 0.1702, 0.1702], ["B", "24e", 0.2655, 0, 0]], "relaxed_in": "r²SCAN", "starting_structure": "a measured one from the Crystallography Open Database"}, "ground_state": {"method": "r²SCAN", "program": "dft", "energy_above_hull_meV_per_atom": 0, "magnetic_order": "ferromagnetic", "kind_of_order_is_decided_in_this_method": false}, "notes_on_the_results": {"notes": ["Because of the f moments of U, none of the figures below is given as a value.", "In this calculation it is a metal. Its spins are U 0.37 μB, with what they induce around them. The moment on Ni1 (0.18 μB) counts as induced, and not as a spin. Spin–orbit coupling is left out, and the functional describes the f moments of U badly, so what follows may be far from the truth.", "The chief couplings in meV, each with the first atom's number of such neighbours: U–U +1.20 (6 at 5.27 Å), +0.17 (12 at 7.46 Å), +1.14 (4 at 9.13 Å), −0.26 (4 at 9.13 Å), −0.21 (6 at 10.55 Å).", "All of one atom's couplings add up to: U +11.2 meV. The model fades them out between 7 and 14 Å, and each sum is of the faded ones, though the chief couplings are given whole.", "In the model this order is stable against every small turn, so no spiral, canting or other order lies lower.", "In a classical Monte Carlo (UppASD) it orders at 35 K, against 43 K in mean field. Moments this small change their size as they turn, which the model leaves out, so the temperatures may be wrong by a factor of two or more. The Curie–Weiss temperature is +43 K.", "Magnons, by UppASD's linear spin-wave theory without anisotropy: their band is 106 meV wide, and the stiffness D of ħω = Dq² is 408 meV Å². That is an exchange stiffness A of 0.41 pJ/m. The higher magnons would be broadened by the electrons' spin flips. The model holds these small moments at a fixed size, so its magnons may be far off.", "The remaining notes are on the crystal's structure and ground state.", "The ground state's moments on uranium are the spins alone, without the orbital moments that spin–orbit coupling brings. The real moments on uranium, and their order, may be quite different, and in many such metals they vanish.", "The magnetic order is undecided, since the lowest states are too close to rank with confidence. DFT often gives a metal weak moments that the real one lacks, so this one's may not be real.", "The moments vanish in a run with spin–orbit coupling, so the magnetic order that is given may exist only without it."]}, "run_times": {"this_property": ["r²SCAN single point (29 atoms, 4×4×4 k-mesh, spin-polarised, light settings): 26 s on 4 vCPUs (Intel Xeon).", "r²SCAN single point with exchange couplings (29 atoms, 7×7×7 k-mesh, spin-polarised): 25 min on 32 vCPUs (Intel Xeon).", "UppASD, classical Heisenberg Monte Carlo temperature scan with the model's ground state and spin waves (2 spins and 80 couplings per cell, supercells of some thousands of spins): 21 s on 16 vCPUs (Intel Xeon).", "Together these used 14 vCPU-hours."]}}